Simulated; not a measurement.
{"formula": "Y4ZrIn5", "space_group": "P4/mmm", "property": "plasma frequency and Fermi velocity", "method": {"name": "r²SCAN", "program": "The DFT code and BoltzTraP2 26.3.1", "known_error": "In our tests on 28 metals, its plasma frequencies missed the measured ones by 13% in the median and were mostly too high, most of all in the magnets Fe and FeSn, at 1.7 and 2.6 times the measured."}, "notes": ["BoltzTraP2 interpolated the bands from 220 irreducible k-points. The sums over the Fermi surface are at 300 K, without spin–orbit coupling. The plasma frequency is Drude's, unscreened. All electrons are taken to have one mean free path λ, which isn't calculated. Correlations that make electrons heavier are left out.", "These are the figures of the magnetic order that is given, and can change much with that order."], "caution": "The crystal's structure or ground state is in some doubt; see the notes after the results.", "structure": {"cell": {"a": 3.383, "c": 22.101}, "sites": [["Y", "2g", 0, 0, 0.1944], ["Y", "2g", 0, 0, 0.3981], ["Zr", "1a", 0, 0, 0], ["In", "1d", 0.5, 0.5, 0.5], ["In", "2h", 0.5, 0.5, 0.0926], ["In", "2h", 0.5, 0.5, 0.2965]], "relaxed_in": "r²SCAN", "starting_structure": "a calculated one from the Alexandria database"}, "values": {"plasma_frequency_eV": 3.7, "rms_fermi_velocity_1e5_m_per_s": 4.61, "resistivity_times_mean_free_path_1e-16_ohm_m2": 19.2, "lowest_plasma_frequency_eV": 2.32, "highest_plasma_frequency_eV": 4.23, "resistivity_times_mean_free_path_along_best_axis_1e-16_ohm_m2": 14.6, "resistivity_times_mean_free_path_along_worst_axis_1e-16_ohm_m2": 51.8}, "ground_state": {"method": "r²SCAN", "program": "dft", "energy_above_hull_meV_per_atom": 30, "magnetic_order": "antiferromagnetic", "kind_of_order_is_decided_in_this_method": false}, "notes_on_the_results": {"notes": ["The plasma frequency is 4.23 eV in the ab plane and 2.32 along c, with a root mean square of 3.70. On their own k-mesh, these sums have 0.62 states per eV and atom at the Fermi level.", "The resistivity times λ is 14.6 × 10⁻¹⁶ Ω m² in the ab plane and 51.8 along c, with a harmonic mean of 19.2.", "The remaining notes are on the crystal's structure and ground state.", "The magnetic order is undecided, since the lowest states are too close to rank with confidence. DFT often gives a metal weak moments that the real one lacks, so this one's may not be real."]}, "run_times": {"this_property": ["r²SCAN single point with band energies, 5 runs (10 atoms, 484 k-points, spin-polarised): from 38 s (bands at 56 k-points) to 2.5 min (bands at 320 k-points) on 16 vCPUs (Intel Xeon), summing to 6.6 min.", "BoltzTraP2, band interpolation and Boltzmann transport, 3 runs (10 atoms, 18 bands): from 12 s (56 irreducible k-points) to 13 s (220 irreducible k-points) on 4 vCPUs (Intel Xeon), summing to 37 s.", "Together these used 1.8 vCPU-hours."]}}